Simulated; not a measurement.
{"material": "amorphous Al₇₄Lu₂₆ oxide", "family": "amorphous high-κ oxides", "design": {"base": "Al", "second": "Lu", "second_percent": 26, "third": null, "third_percent": 0, "fourth": null, "fourth_percent": 0, "nitrogen": 0}, "nominal_atomic_percent": {"Al": 29.6, "Lu": 10.4, "O": 60.0}, "method": "One cell of this glass, which learned potentials quenched from the melt and DFT then relaxed. One cell's values scatter about the glass's. Springs kept the hot anions from pairing. So fast a quench leaves more disorder than a real glass has, and the composition may really crystallise or unmix. VASP then calculated the cells in r²SCAN+rVV10 at one k-point, without spin. A cell counts as relaxed if no force is over 0.15 eV/Å. A learned potential proposes how the ions follow a strain or a field, and directions in which it slides are pinned. That can leave one cell's modulus a fifth too high. The moduli are Voigt's averages, an upper bound. Neighbours are counted within 1.32 times the cation's usual distance to its three nearest anions, and their means are over the cations. The mean bond length averages each kind of bond's median. The formation energy is from the elements' crystals and molecules, whose runs had their own cutoff and k-meshes, with no correction. The electrons' responses are plain r²SCAN's. The spectrum is of independent electrons on a finer mesh, with the empty bands raised by HSE06's shift. Tauc's line is fitted where α is 30,000 to 200,000 per cm, and no gap is given where it ends well below the cells' lowest transitions. The index is at 633 nm, from ε∞ in a finite field, with that spectrum's dispersion.", "check_against_measurements": {"summary": "Against measurements on dense films and bulk glasses of oxides and oxynitrides, this method's mean error, and its root-mean-square error in a change, were: density 1% low and 5% (45 cases); Young's modulus 18% low and 21% (29 cases); index 1% high and 3% (34 cases); dielectric constant κ 3% low and 37% (76 cases); Tauc gap 13% low and 23% (31 cases, and 1 with no value). Over amorphous materials of all sorts, they were 1% high and 2% for 50 bond lengths, and 1% high and 13% for 53 coordination numbers. No formation energy or thermal conductivity was compared.", "properties": {"density": {"bar": "met", "least_change_taken_as_resolved": "12%"}, "Young's modulus": {"bar": "missed, with an error in a change of 21% (23% among films), against a bar of 11% and 64% for predicting no change", "least_change_taken_as_resolved": "26%"}, "refractive index": {"bar": "missed, with an error in a change of 4.1% among films, against a bar of 3.5% and 19% for predicting no change", "least_change_taken_as_resolved": "7%"}, "dielectric constant κ": {"bar": "missed, with an error in a change of 37% (45% among films), against a bar of 15% and 90% for predicting no change", "least_change_taken_as_resolved": "57%"}, "Tauc gap": {"bar": "missed, with an error in a change of 23%, against a bar of 9% and 39% for predicting no change", "least_change_taken_as_resolved": "26%"}, "mean bond length": {"bar": "missed, with an error in a change of 2.7% among films, against a bar of 2% and 22% for predicting no change", "least_change_taken_as_resolved": "4%"}, "mean coordination number": {"bar": "missed, with an error in a change of 13% (15% among films), against a bar of 10% and 69% for predicting no change", "least_change_taken_as_resolved": "17%"}}}, "atoms_in_the_cell": {"Al": 30, "Lu": 10, "O": 60}, "density_g_per_cm3": 5.112, "youngs_modulus_gpa": 144.632, "mean_coordination": 5.05, "mean_bond_length_angstrom": 1.944, "formation_energy_ev_per_atom": -3.36, "static_dielectric_constant": 10.592, "refractive_index": 1.772, "tauc_gap_ev": 5.651, "bulk_modulus_gpa": 117.222, "shear_modulus_gpa": 55.87, "electronic_dielectric_constant": 3.083, "hse06_gap_between_levels_at_gamma_ev": 5.372, "failures": [], "structure_from_the_learned_potential": {"cubic_cell_side_angstrom": 10.466, "positions_angstrom": {"Al": [[1.819, 4.628, 7.978], [7.223, 5.606, 7.137], [7.414, 4.975, 2.859], [6.21, 6.804, 1.502], [7.84, 2.881, 7.45], [5.48, 3.058, 1.801], [9.802, 8.915, 4.125], [1.391, 7.293, 6.493], [6.865, 7.631, 4.6], [8.874, 0.507, 9.331], [5.678, 3.555, 5.114], [0.778, 5.641, 1.362], [0.45, 1.701, 7.383], [2.458, 6.918, 3.76], [6.116, 0.369, 7.994], [6.953, 8.094, 9.118], [3.356, 0.7, 7.528], [4.19, 8.613, 8.544], [4.628, 9.595, 5.243], [3.002, 1.77, 1.45], [4.951, 3.401, 8.711], [3.702, 4.717, 0.294], [4.163, 1.241, 3.843], [9.449, 5.776, 9.367], [8.243, 1.38, 1.854], [7.2, 3.929, 10.346], [9.946, 6.356, 3.849], [1.675, 9.412, 1.891], [3.675, 7.319, 1.159], [1.671, 0.216, 9.987]], "Lu": [[0.146, 2.906, 10.236], [8.924, 8.485, 6.849], [4.121, 6.476, 6.158], [2.376, 3.865, 3.743], [7.705, 0.527, 5.111], [1.238, 0.76, 4.618], [9.268, 3.286, 4.989], [1.52, 7.564, 9.451], [9.033, 8.66, 0.962], [5.527, 9.929, 1.074]], "O": [[7.099, 7.835, 0.396], [5.718, 9.715, 9.353], [0.766, 9.27, 0.315], [2.818, 10.131, 8.809], [2.449, 7.842, 5.201], [6.893, 2.503, 5.911], [2.444, 7.914, 2.323], [7.496, 1.494, 8.677], [7.547, 10.231, 1.678], [7.253, 9.974, 6.942], [1.061, 5.864, 3.195], [0.691, 5.555, 8.933], [7.614, 6.911, 6.0], [9.344, 1.232, 0.461], [3.58, 3.575, 1.701], [7.224, 5.229, 1.134], [8.515, 4.417, 6.776], [9.28, 1.916, 6.745], [8.68, 1.749, 3.527], [8.007, 8.956, 4.431], [6.616, 4.03, 8.462], [4.783, 5.956, 0.899], [8.869, 4.134, 9.733], [4.143, 2.785, 4.751], [1.931, 1.107, 6.647], [6.807, 6.585, 3.191], [3.581, 5.647, 4.105], [5.048, 8.163, 1.98], [5.586, 7.449, 8.148], [5.689, 4.965, 6.198], [2.885, 10.431, 1.152], [0.321, 7.976, 7.733], [6.186, 3.802, 3.367], [9.53, 7.68, 2.795], [8.936, 4.952, 3.69], [4.559, 9.951, 7.001], [0.141, 0.725, 8.848], [3.448, 4.395, 8.898], [4.805, 1.41, 2.069], [2.354, 5.962, 0.598], [5.284, 3.537, 0.002], [8.496, 9.245, 9.218], [3.538, 8.151, 10.143], [10.312, 7.39, 5.222], [10.074, 6.66, 0.383], [2.037, 1.916, 10.445], [3.224, 10.339, 4.508], [2.913, 7.569, 7.709], [5.224, 7.995, 5.063], [8.107, 6.639, 8.522], [7.183, 2.646, 1.21], [5.653, 0.348, 4.43], [0.467, 9.859, 3.056], [1.977, 5.516, 6.485], [9.977, 10.07, 5.502], [4.739, 1.779, 8.038], [2.434, 1.768, 3.097], [0.585, 3.947, 1.481], [0.973, 3.146, 8.155], [0.803, 2.919, 4.873]]}}, "structure_relaxed_by_dft": {"cubic_cell_side_angstrom": 10.456, "positions_angstrom": {"Al": [[1.803, 4.622, 7.956], [7.227, 5.604, 7.13], [7.42, 4.96, 2.841], [6.203, 6.783, 1.5], [7.839, 2.891, 7.453], [5.479, 3.063, 1.793], [9.777, 8.905, 4.114], [1.392, 7.301, 6.487], [6.855, 7.615, 4.579], [8.862, 0.505, 9.314], [5.677, 3.551, 5.105], [0.777, 5.64, 1.37], [0.449, 1.698, 7.382], [2.468, 6.927, 3.761], [6.115, 0.38, 7.986], [6.931, 8.085, 9.117], [3.359, 0.703, 7.518], [4.189, 8.625, 8.536], [4.608, 9.579, 5.237], [3.021, 1.767, 1.451], [4.945, 3.41, 8.679], [3.697, 4.701, 0.273], [4.159, 1.246, 3.847], [9.435, 5.764, 9.366], [8.211, 1.368, 1.85], [7.186, 3.914, 10.32], [9.944, 6.354, 3.852], [1.691, 9.407, 1.896], [3.675, 7.287, 1.159], [1.668, 0.214, 9.965]], "Lu": [[0.142, 2.885, 10.247], [8.912, 8.47, 6.868], [4.13, 6.478, 6.178], [2.359, 3.874, 3.718], [7.704, 0.529, 5.101], [1.223, 0.758, 4.617], [9.256, 3.291, 4.985], [1.522, 7.563, 9.457], [9.015, 8.689, 0.97], [5.444, 9.899, 1.071]], "O": [[7.079, 7.829, 0.401], [5.709, 9.705, 9.331], [0.777, 9.282, 0.323], [2.835, 10.126, 8.807], [2.452, 7.858, 5.197], [6.893, 2.51, 5.91], [2.426, 7.89, 2.304], [7.489, 1.508, 8.676], [7.496, 10.225, 1.674], [7.25, 9.975, 6.945], [1.068, 5.864, 3.202], [0.682, 5.554, 8.917], [7.609, 6.9, 5.98], [9.33, 1.198, 0.471], [3.584, 3.574, 1.693], [7.214, 5.213, 1.118], [8.521, 4.422, 6.775], [9.272, 1.913, 6.752], [8.679, 1.752, 3.509], [7.978, 8.95, 4.388], [6.615, 4.041, 8.453], [4.787, 5.937, 0.862], [8.86, 4.113, 9.718], [4.136, 2.792, 4.75], [1.922, 1.09, 6.653], [6.804, 6.559, 3.183], [3.594, 5.656, 4.095], [5.031, 8.116, 2.013], [5.575, 7.443, 8.127], [5.692, 4.954, 6.198], [2.93, 10.409, 1.172], [0.333, 7.982, 7.734], [6.191, 3.792, 3.361], [9.523, 7.666, 2.793], [8.938, 4.955, 3.679], [4.55, 9.936, 6.995], [0.145, 0.716, 8.846], [3.437, 4.394, 8.868], [4.809, 1.421, 2.082], [2.353, 5.943, 0.597], [5.269, 3.517, 10.435], [8.482, 9.233, 9.207], [3.557, 8.156, 10.146], [10.31, 7.387, 5.225], [10.059, 6.65, 0.392], [2.045, 1.897, 10.448], [3.213, 10.328, 4.491], [2.912, 7.575, 7.71], [5.226, 7.991, 5.059], [8.096, 6.63, 8.518], [7.171, 2.638, 1.192], [5.636, 0.356, 4.449], [0.455, 9.842, 3.039], [1.972, 5.52, 6.469], [9.945, 10.056, 5.492], [4.745, 1.777, 8.024], [2.425, 1.766, 3.084], [0.613, 3.939, 1.501], [0.974, 3.134, 8.167], [0.813, 2.922, 4.886]]}}, "run_times": ["melt and quench on the learned potential PET-MAD-S 1.6 (with VASP's single points, to correct its pressure), 6 runs (100 atoms): 4,341 to 7,969 s each on 4 vCPUs (AMD EPYC, Intel Xeon).", "r²SCAN+rVV10 relaxation in VASP, 6 runs (100 atoms): 760 to 1,348 s each on 16 vCPUs (AMD EPYC, Intel Xeon).", "r²SCAN response to a field in VASP, 4 runs (100 atoms): 1,438 to 3,463 s each on 16 vCPUs (AMD EPYC, Intel Xeon).", "r²SCAN+rVV10 force constants in VASP, 4 runs (100 atoms): 467 to 1,064 s each on 16 vCPUs (AMD EPYC, Intel Xeon).", "r²SCAN+rVV10 elastic constants in VASP, 6 runs (100 atoms): 730 to 1,558 s each on 16 vCPUs (AMD EPYC, Intel Xeon).", "HSE06 levels in VASP, 4 runs (100 atoms): 122 to 455 s each on 16 vCPUs (AMD EPYC, Intel Xeon).", "r²SCAN optical spectrum in VASP, 4 runs (100 atoms): 502 to 1,339 s each on 16 vCPUs (AMD EPYC)."]}